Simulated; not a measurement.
{"series": "A film of wurtzite Al₀.₆₇Sc₀.₃₃N (0001), 8 cation planes thick, at the polar bulk's lattice, between Al(111) electrodes", "what_changes": "the foreign atoms at the top face", "about": "These values are gathered from the members' own records, and the series may have further members that aren't given here. A pair of members is compared in the methods that have both. The methods disagree on it if two put it in opposite orders, each by more than any stated margin, and it's otherwise too close to tell if one is within that margin. Signs are counted likewise. A percentage is null where the mean size is within the margin. Agreement between methods doesn't show that they're right.", "quantities": [{"quantity": "the electron barrier at the top electrode, with the polarisation pointing towards it, with HSE06's band edges, in eV", "methods_and_checks": ["Each is a shorted, periodic stack at 0 K, relaxed in r²SCAN+rVV10 in VASP from one domain, with interfaces that the learned potential PET-MAD proposed. The other methods are single points on that structure. The electrodes are strained onto the film, by amounts and in cells that can differ between members. An alloy is one ordered arrangement. A stack with an electrode of pure Fe, Co or Ni has collinear spin, and any other has no spin, even if it's magnetic. A barrier is the distance from the Fermi level to the film's band edge, extrapolated to its outermost cations along the straight line of the electrostatic potential at its middle's atoms, whose slope is the field. In a polar (001) fluorite that line is fitted with a tail from each face, which falls to 31% a plane, so its field is the one that the middle would have without the faces' distortions. The values with HSE06's edges are r²SCAN+rVV10's, moved by HSE06's shift of the edge in the film's bulk, so for one bulk their changes are r²SCAN+rVV10's own. These ideal interfaces miss our marks against measured ones, which are rough, oxidised and full of defects. Our 52 barriers with HSE06's edges are a mean of 0.6 eV (28%) off, counting three that we couldn't calculate as wholly wrong, and their changes between electrodes 0.47 eV (94%), with 71% of signs right. In GaN the Fermi level always came out too near the valence band, by up to 1.2 eV. In our own tests, HSE06 in the whole stack differed from its edges alone by a mean of 0.15 eV, and by up to 0.7 (25%). An electrode twice as thick moved two stacks' barriers by up to 0.07 eV (3%), and Quantum ESPRESSO matched VASP's PBEsol barriers to a mean of 0.01 eV (under 1%). Faces of nearly the same energy can have very different barriers, and the search can miss a lower one. Between HfO₂, Hf₀.₅Zr₀.₅O₂ and ZrO₂ on one electrode, beyond the usual shift between those films, 30% of the barriers differed by over 0.25 eV (14% of their mean), and the worst by 2.5 eV, which can reverse the change on switching. So such a difference may come from the face that was found, and not from the film or electrode."], "members": [{"member": "1 N removed and 1 O added for each outermost cation", "note": "It has doubts on a distorted electrode. ", "HSE06's edges on r²SCAN+rVV10's line-up": -0.14}, {"member": "1/3 F added for each outermost cation", "note": "It has doubts on a distorted electrode and the k-mesh.", "HSE06's edges on r²SCAN+rVV10's line-up": 1.04}, {"member": "1/3 H added for each outermost cation", "note": "It has doubts on a distorted electrode and the k-mesh.", "HSE06's edges on r²SCAN+rVV10's line-up": 1.25}, {"member": "1/3 N removed and 1/3 O added for each outermost cation", "note": "It has doubts on a distorted electrode, the k-mesh and a band edge that may pin a lower method.", "HSE06's edges on r²SCAN+rVV10's line-up": 0.78}, {"member": "1/3 O added for each outermost cation", "note": "It has doubts on a distorted electrode.", "HSE06's edges on r²SCAN+rVV10's line-up": 1.11}, {"member": "no change", "note": "It has doubts on a distorted electrode.", "HSE06's edges on r²SCAN+rVV10's line-up": 1.47}]}, {"quantity": "the electron barrier at the top electrode, with the polarisation pointing towards it, in eV", "methods_and_checks": ["Each is a shorted, periodic stack at 0 K, relaxed in r²SCAN+rVV10 in VASP from one domain, with interfaces that the learned potential PET-MAD proposed. The other methods are single points on that structure. The electrodes are strained onto the film, by amounts and in cells that can differ between members. An alloy is one ordered arrangement. A stack with an electrode of pure Fe, Co or Ni has collinear spin, and any other has no spin, even if it's magnetic. A barrier is the distance from the Fermi level to the film's band edge, extrapolated to its outermost cations along the straight line of the electrostatic potential at its middle's atoms, whose slope is the field. In a polar (001) fluorite that line is fitted with a tail from each face, which falls to 31% a plane, so its field is the one that the middle would have without the faces' distortions. These ideal interfaces miss our marks against measured ones, which are rough, oxidised and full of defects. Our 52 barriers with HSE06's edges are a mean of 0.6 eV (28%) off, counting three that we couldn't calculate as wholly wrong, and their changes between electrodes 0.47 eV (94%), with 71% of signs right. In GaN the Fermi level always came out too near the valence band, by up to 1.2 eV. In our own tests, HSE06 in the whole stack differed from its edges alone by a mean of 0.15 eV, and by up to 0.7 (25%). An electrode twice as thick moved two stacks' barriers by up to 0.07 eV (3%), and Quantum ESPRESSO matched VASP's PBEsol barriers to a mean of 0.01 eV (under 1%). Faces of nearly the same energy can have very different barriers, and the search can miss a lower one. Between HfO₂, Hf₀.₅Zr₀.₅O₂ and ZrO₂ on one electrode, beyond the usual shift between those films, 30% of the barriers differed by over 0.25 eV (14% of their mean), and the worst by 2.5 eV, which can reverse the change on switching. So such a difference may come from the face that was found, and not from the film or electrode."], "members": [{"member": "1 N removed and 1 O added for each outermost cation", "note": "It has doubts on a distorted electrode. ", "r²SCAN+rVV10": -0.47, "PBEsol": -0.47, "LDA": -0.47, "RPBE": -0.45, "TASK": -0.4}, {"member": "1/3 F added for each outermost cation", "note": "It has doubts on a distorted electrode and the k-mesh.", "r²SCAN+rVV10": 0.7, "PBEsol": 0.46, "LDA": 0.4, "RPBE": 0.59, "TASK": 1.02}, {"member": "1/3 H added for each outermost cation", "note": "It has doubts on a distorted electrode and the k-mesh.", "r²SCAN+rVV10": 0.91, "PBEsol": 0.65, "LDA": 0.59, "RPBE": 0.78, "TASK": 1.26}, {"member": "1/3 N removed and 1/3 O added for each outermost cation", "note": "It has doubts on a distorted electrode, the k-mesh and a band edge that may pin a lower method.", "r²SCAN+rVV10": 0.44, "PBEsol": 0.24, "LDA": 0.19, "RPBE": 0.35, "TASK": 0.72}, {"member": "1/3 O added for each outermost cation", "note": "It has doubts on a distorted electrode.", "r²SCAN+rVV10": 0.77, "PBEsol": 0.56, "LDA": 0.5, "RPBE": 0.67, "TASK": 1.07}, {"member": "no change", "note": "It has doubts on a distorted electrode.", "r²SCAN+rVV10": 1.14, "PBEsol": 0.87, "LDA": 0.81, "RPBE": 0.99, "TASK": 1.49}], "agreement": {"margin": 0.05, "all methods": {"on_each_member's_sign": {"agree": 6, "disagree": 0}, "on_each_pair's_order": {"agree": 14, "disagree": 0}}, "PBEsol against r²SCAN+rVV10": {"on_each_member's_sign": {"agree": 6, "disagree": 0}, "on_each_pair's_order": {"agree": 15, "disagree": 0}, "mean_difference": -0.197, "mean_absolute_difference_as_percent_of_the_mean_size": 26.6, "mean_absolute_difference_in_changes_between_members_as_percent_of_their_mean_size": 16.4}, "LDA against r²SCAN+rVV10": {"on_each_member's_sign": {"agree": 6, "disagree": 0}, "on_each_pair's_order": {"agree": 15, "disagree": 0}, "mean_difference": -0.245, "mean_absolute_difference_as_percent_of_the_mean_size": 33.2, "mean_absolute_difference_in_changes_between_members_as_percent_of_their_mean_size": 19.8}, "RPBE against r²SCAN+rVV10": {"on_each_member's_sign": {"agree": 6, "disagree": 0}, "on_each_pair's_order": {"agree": 15, "disagree": 0}, "mean_difference": -0.0933, "mean_absolute_difference_as_percent_of_the_mean_size": 13.5, "mean_absolute_difference_in_changes_between_members_as_percent_of_their_mean_size": 10.3}, "TASK against r²SCAN+rVV10": {"on_each_member's_sign": {"agree": 6, "disagree": 0}, "on_each_pair's_order": {"agree": 14, "disagree": 0}, "mean_difference": 0.278, "mean_absolute_difference_as_percent_of_the_mean_size": 37.7, "mean_absolute_difference_in_changes_between_members_as_percent_of_their_mean_size": 17.1}}}, {"quantity": "the electron barrier at the top electrode, with the polarisation pointing away from it, with HSE06's band edges, in eV", "methods_and_checks": ["Each is a shorted, periodic stack at 0 K, relaxed in r²SCAN+rVV10 in VASP from one domain, with interfaces that the learned potential PET-MAD proposed. The other methods are single points on that structure. The electrodes are strained onto the film, by amounts and in cells that can differ between members. An alloy is one ordered arrangement. A stack with an electrode of pure Fe, Co or Ni has collinear spin, and any other has no spin, even if it's magnetic. A barrier is the distance from the Fermi level to the film's band edge, extrapolated to its outermost cations along the straight line of the electrostatic potential at its middle's atoms, whose slope is the field. In a polar (001) fluorite that line is fitted with a tail from each face, which falls to 31% a plane, so its field is the one that the middle would have without the faces' distortions. The values with HSE06's edges are r²SCAN+rVV10's, moved by HSE06's shift of the edge in the film's bulk, so for one bulk their changes are r²SCAN+rVV10's own. These ideal interfaces miss our marks against measured ones, which are rough, oxidised and full of defects. Our 52 barriers with HSE06's edges are a mean of 0.6 eV (28%) off, counting three that we couldn't calculate as wholly wrong, and their changes between electrodes 0.47 eV (94%), with 71% of signs right. In GaN the Fermi level always came out too near the valence band, by up to 1.2 eV. In our own tests, HSE06 in the whole stack differed from its edges alone by a mean of 0.15 eV, and by up to 0.7 (25%). An electrode twice as thick moved two stacks' barriers by up to 0.07 eV (3%), and Quantum ESPRESSO matched VASP's PBEsol barriers to a mean of 0.01 eV (under 1%). Faces of nearly the same energy can have very different barriers, and the search can miss a lower one. Between HfO₂, Hf₀.₅Zr₀.₅O₂ and ZrO₂ on one electrode, beyond the usual shift between those films, 30% of the barriers differed by over 0.25 eV (14% of their mean), and the worst by 2.5 eV, which can reverse the change on switching. So such a difference may come from the face that was found, and not from the film or electrode."], "members": [{"member": "1 N removed and 1 O added for each outermost cation", "note": "It has doubts on a distorted electrode. ", "HSE06's edges on r²SCAN+rVV10's line-up": 0.96}, {"member": "1/3 F added for each outermost cation", "note": "It has doubts on a distorted electrode and the k-mesh.", "HSE06's edges on r²SCAN+rVV10's line-up": 2.04}, {"member": "1/3 H added for each outermost cation", "note": "It has doubts on a distorted electrode and the k-mesh.", "HSE06's edges on r²SCAN+rVV10's line-up": 1.35}, {"member": "1/3 N removed and 1/3 O added for each outermost cation", "note": "It has doubts on a distorted electrode, the k-mesh and a band edge that may pin a lower method.", "HSE06's edges on r²SCAN+rVV10's line-up": 1.19}, {"member": "1/3 O added for each outermost cation", "note": "It has doubts on a distorted electrode.", "HSE06's edges on r²SCAN+rVV10's line-up": 2.25}, {"member": "no change", "note": "It has doubts on a distorted electrode.", "HSE06's edges on r²SCAN+rVV10's line-up": 1.31}]}, {"quantity": "the electron barrier at the top electrode, with the polarisation pointing away from it, in eV", "methods_and_checks": ["Each is a shorted, periodic stack at 0 K, relaxed in r²SCAN+rVV10 in VASP from one domain, with interfaces that the learned potential PET-MAD proposed. The other methods are single points on that structure. The electrodes are strained onto the film, by amounts and in cells that can differ between members. An alloy is one ordered arrangement. A stack with an electrode of pure Fe, Co or Ni has collinear spin, and any other has no spin, even if it's magnetic. A barrier is the distance from the Fermi level to the film's band edge, extrapolated to its outermost cations along the straight line of the electrostatic potential at its middle's atoms, whose slope is the field. In a polar (001) fluorite that line is fitted with a tail from each face, which falls to 31% a plane, so its field is the one that the middle would have without the faces' distortions. These ideal interfaces miss our marks against measured ones, which are rough, oxidised and full of defects. Our 52 barriers with HSE06's edges are a mean of 0.6 eV (28%) off, counting three that we couldn't calculate as wholly wrong, and their changes between electrodes 0.47 eV (94%), with 71% of signs right. In GaN the Fermi level always came out too near the valence band, by up to 1.2 eV. In our own tests, HSE06 in the whole stack differed from its edges alone by a mean of 0.15 eV, and by up to 0.7 (25%). An electrode twice as thick moved two stacks' barriers by up to 0.07 eV (3%), and Quantum ESPRESSO matched VASP's PBEsol barriers to a mean of 0.01 eV (under 1%). Faces of nearly the same energy can have very different barriers, and the search can miss a lower one. Between HfO₂, Hf₀.₅Zr₀.₅O₂ and ZrO₂ on one electrode, beyond the usual shift between those films, 30% of the barriers differed by over 0.25 eV (14% of their mean), and the worst by 2.5 eV, which can reverse the change on switching. So such a difference may come from the face that was found, and not from the film or electrode."], "members": [{"member": "1 N removed and 1 O added for each outermost cation", "note": "It has doubts on a distorted electrode. ", "r²SCAN+rVV10": 0.62, "PBEsol": 0.4, "LDA": 0.35, "RPBE": 0.53, "TASK": 0.98}, {"member": "1/3 F added for each outermost cation", "note": "It has doubts on a distorted electrode and the k-mesh.", "r²SCAN+rVV10": 1.7, "PBEsol": 1.37, "LDA": 1.3, "RPBE": 1.53, "TASK": 2.15}, {"member": "1/3 H added for each outermost cation", "note": "It has doubts on a distorted electrode and the k-mesh.", "r²SCAN+rVV10": 1.01, "PBEsol": 0.78, "LDA": 0.74, "RPBE": 0.89, "TASK": 1.31}, {"member": "1/3 N removed and 1/3 O added for each outermost cation", "note": "It has doubts on a distorted electrode, the k-mesh and a band edge that may pin a lower method.", "r²SCAN+rVV10": 0.86, "PBEsol": 0.62, "LDA": 0.56, "RPBE": 0.74, "TASK": 1.17}, {"member": "1/3 O added for each outermost cation", "note": "It has doubts on a distorted electrode.", "r²SCAN+rVV10": 1.91, "PBEsol": 1.54, "LDA": 1.47, "RPBE": 1.71, "TASK": 2.43}, {"member": "no change", "note": "It has doubts on a distorted electrode.", "r²SCAN+rVV10": 0.97, "PBEsol": 0.74, "LDA": 0.69, "RPBE": 0.85, "TASK": 1.29}], "agreement": {"margin": 0.05, "all methods": {"on_each_member's_sign": {"agree": 6, "disagree": 0}, "on_each_pair's_order": {"agree": 14, "disagree": 0}}, "PBEsol against r²SCAN+rVV10": {"on_each_member's_sign": {"agree": 6, "disagree": 0}, "on_each_pair's_order": {"agree": 14, "disagree": 0}, "mean_absolute_difference_as_percent_of_the_mean_size": 22.9, "mean_absolute_difference_in_changes_between_members_as_percent_of_their_mean_size": 11.8}, "LDA against r²SCAN+rVV10": {"on_each_member's_sign": {"agree": 6, "disagree": 0}, "on_each_pair's_order": {"agree": 14, "disagree": 0}, "mean_difference": -0.327, "mean_absolute_difference_as_percent_of_the_mean_size": 27.7, "mean_absolute_difference_in_changes_between_members_as_percent_of_their_mean_size": 14.0}, "RPBE against r²SCAN+rVV10": {"on_each_member's_sign": {"agree": 6, "disagree": 0}, "on_each_pair's_order": {"agree": 14, "disagree": 0}, "mean_difference": -0.137, "mean_absolute_difference_as_percent_of_the_mean_size": 11.6, "mean_absolute_difference_in_changes_between_members_as_percent_of_their_mean_size": 7.8}, "TASK against r²SCAN+rVV10": {"on_each_member's_sign": {"agree": 6, "disagree": 0}, "on_each_pair's_order": {"agree": 14, "disagree": 0}, "mean_difference": 0.377, "mean_absolute_difference_as_percent_of_the_mean_size": 32.0, "mean_absolute_difference_in_changes_between_members_as_percent_of_their_mean_size": 17.3}}}, {"quantity": "the upward polarisation in the film's middle, as a share of the bulk's at the same strain, after relaxing from the upward state", "methods_and_checks": ["Each is a shorted, periodic stack at 0 K, relaxed in r²SCAN+rVV10 in VASP from one domain, with interfaces that the learned potential PET-MAD proposed. The other methods are single points on that structure. The electrodes are strained onto the film, by amounts and in cells that can differ between members. An alloy is one ordered arrangement. A stack with an electrode of pure Fe, Co or Ni has collinear spin, and any other has no spin, even if it's magnetic. The barriers' changes on switching also miss our mark. Eight are a mean of 0.7 eV (130%) from measured ones, which is worse than guessing no change. SrRuO₃'s screening length on BaTiO₃ is 2.1 and 3.4 times two measured ones. An electrode twice as thick moved two stacks' changes by 0.05 eV (14 and 10%). Faces of nearly the same energy can have very different barriers, and the search can miss a lower one. Between HfO₂, Hf₀.₅Zr₀.₅O₂ and ZrO₂ on one electrode, beyond the usual shift between those films, 30% of the barriers differed by over 0.25 eV (14% of their mean), and the worst by 2.5 eV, which can reverse the change on switching. So such a difference may come from the face that was found, and not from the film or electrode."], "members": [{"member": "1 N removed and 1 O added for each outermost cation", "note": "It has doubts on a distorted electrode. ", "r²SCAN+rVV10": 0.93}, {"member": "1/3 F added for each outermost cation", "note": "It has doubts on a distorted electrode and the k-mesh.", "r²SCAN+rVV10": 0.98}, {"member": "1/3 H added for each outermost cation", "note": "It has doubts on a distorted electrode and the k-mesh."}, {"member": "1/3 N removed and 1/3 O added for each outermost cation", "note": "It has doubts on a distorted electrode, the k-mesh and a band edge that may pin a lower method.", "r²SCAN+rVV10": 0.98}, {"member": "1/3 O added for each outermost cation", "note": "It has doubts on a distorted electrode."}, {"member": "no change", "note": "It has doubts on a distorted electrode.", "r²SCAN+rVV10": 1.01}]}, {"quantity": "the downward polarisation in the film's middle, as a share of the bulk's at the same strain, after relaxing from the downward state", "methods_and_checks": ["Each is a shorted, periodic stack at 0 K, relaxed in r²SCAN+rVV10 in VASP from one domain, with interfaces that the learned potential PET-MAD proposed. The other methods are single points on that structure. The electrodes are strained onto the film, by amounts and in cells that can differ between members. An alloy is one ordered arrangement. A stack with an electrode of pure Fe, Co or Ni has collinear spin, and any other has no spin, even if it's magnetic. The barriers' changes on switching also miss our mark. Eight are a mean of 0.7 eV (130%) from measured ones, which is worse than guessing no change. SrRuO₃'s screening length on BaTiO₃ is 2.1 and 3.4 times two measured ones. An electrode twice as thick moved two stacks' changes by 0.05 eV (14 and 10%). Faces of nearly the same energy can have very different barriers, and the search can miss a lower one. Between HfO₂, Hf₀.₅Zr₀.₅O₂ and ZrO₂ on one electrode, beyond the usual shift between those films, 30% of the barriers differed by over 0.25 eV (14% of their mean), and the worst by 2.5 eV, which can reverse the change on switching. So such a difference may come from the face that was found, and not from the film or electrode."], "members": [{"member": "1 N removed and 1 O added for each outermost cation", "note": "It has doubts on a distorted electrode. ", "r²SCAN+rVV10": 1.03}, {"member": "1/3 F added for each outermost cation", "note": "It has doubts on a distorted electrode and the k-mesh.", "r²SCAN+rVV10": 0.96}, {"member": "1/3 H added for each outermost cation", "note": "It has doubts on a distorted electrode and the k-mesh.", "r²SCAN+rVV10": 1.01}, {"member": "1/3 N removed and 1/3 O added for each outermost cation", "note": "It has doubts on a distorted electrode, the k-mesh and a band edge that may pin a lower method.", "r²SCAN+rVV10": 1.01}, {"member": "1/3 O added for each outermost cation", "note": "It has doubts on a distorted electrode.", "r²SCAN+rVV10": 0.94}]}, {"quantity": "the top electrode's electron barrier with the polarisation pointing away from it, less that with it pointing towards it, in eV", "methods_and_checks": ["Each is a shorted, periodic stack at 0 K, relaxed in r²SCAN+rVV10 in VASP from one domain, with interfaces that the learned potential PET-MAD proposed. The other methods are single points on that structure. The electrodes are strained onto the film, by amounts and in cells that can differ between members. An alloy is one ordered arrangement. A stack with an electrode of pure Fe, Co or Ni has collinear spin, and any other has no spin, even if it's magnetic. A barrier is the distance from the Fermi level to the film's band edge, extrapolated to its outermost cations along the straight line of the electrostatic potential at its middle's atoms, whose slope is the field. In a polar (001) fluorite that line is fitted with a tail from each face, which falls to 31% a plane, so its field is the one that the middle would have without the faces' distortions. A cubic electrode on a perovskite starts from one registry in both polarities, and otherwise each polarity has its own lowest interfaces. A change in their bonding can outweigh the imperfect screening, and reverse the sign. The barriers' changes on switching also miss our mark. Eight are a mean of 0.7 eV (130%) from measured ones, which is worse than guessing no change. SrRuO₃'s screening length on BaTiO₃ is 2.1 and 3.4 times two measured ones. An electrode twice as thick moved two stacks' changes by 0.05 eV (14 and 10%). Faces of nearly the same energy can have very different barriers, and the search can miss a lower one. Between HfO₂, Hf₀.₅Zr₀.₅O₂ and ZrO₂ on one electrode, beyond the usual shift between those films, 30% of the barriers differed by over 0.25 eV (14% of their mean), and the worst by 2.5 eV, which can reverse the change on switching. So such a difference may come from the face that was found, and not from the film or electrode."]}, {"quantity": "the top electrode's effective screening length, in Å", "methods_and_checks": ["Each is a shorted, periodic stack at 0 K, relaxed in r²SCAN+rVV10 in VASP from one domain, with interfaces that the learned potential PET-MAD proposed. The other methods are single points on that structure. The electrodes are strained onto the film, by amounts and in cells that can differ between members. An alloy is one ordered arrangement. A stack with an electrode of pure Fe, Co or Ni has collinear spin, and any other has no spin, even if it's magnetic. A barrier is the distance from the Fermi level to the film's band edge, extrapolated to its outermost cations along the straight line of the electrostatic potential at its middle's atoms, whose slope is the field. In a polar (001) fluorite that line is fitted with a tail from each face, which falls to 31% a plane, so its field is the one that the middle would have without the faces' distortions. The effective screening length is ε₀ times the barrier's change on switching, over the displacement field's. A cubic electrode on a perovskite starts from one registry in both polarities, and otherwise each polarity has its own lowest interfaces. A change in their bonding can outweigh the imperfect screening, and reverse the sign. The barriers' changes on switching also miss our mark. Eight are a mean of 0.7 eV (130%) from measured ones, which is worse than guessing no change. SrRuO₃'s screening length on BaTiO₃ is 2.1 and 3.4 times two measured ones. An electrode twice as thick moved two stacks' changes by 0.05 eV (14 and 10%). Faces of nearly the same energy can have very different barriers, and the search can miss a lower one. Between HfO₂, Hf₀.₅Zr₀.₅O₂ and ZrO₂ on one electrode, beyond the usual shift between those films, 30% of the barriers differed by over 0.25 eV (14% of their mean), and the worst by 2.5 eV, which can reverse the change on switching. So such a difference may come from the face that was found, and not from the film or electrode."]}, {"quantity": "the built-in voltage, as the top's electron barrier less the bottom's at no displacement field, in V", "methods_and_checks": ["Each is a shorted, periodic stack at 0 K, relaxed in r²SCAN+rVV10 in VASP from one domain, with interfaces that the learned potential PET-MAD proposed. The other methods are single points on that structure. The electrodes are strained onto the film, by amounts and in cells that can differ between members. An alloy is one ordered arrangement. A stack with an electrode of pure Fe, Co or Ni has collinear spin, and any other has no spin, even if it's magnetic. A barrier is the distance from the Fermi level to the film's band edge, extrapolated to its outermost cations along the straight line of the electrostatic potential at its middle's atoms, whose slope is the field. In a polar (001) fluorite that line is fitted with a tail from each face, which falls to 31% a plane, so its field is the one that the middle would have without the faces' distortions. The four built-in voltages that we checked against measurements were a mean of 1.3 V (about 190%) off, and two had the wrong sign. Faces of nearly the same energy can have very different barriers, and the search can miss a lower one. Between HfO₂, Hf₀.₅Zr₀.₅O₂ and ZrO₂ on one electrode, beyond the usual shift between those films, 30% of the barriers differed by over 0.25 eV (14% of their mean), and the worst by 2.5 eV, which can reverse the change on switching. So such a difference may come from the face that was found, and not from the film or electrode."], "members": [{"member": "1 N removed and 1 O added for each outermost cation", "note": "It has doubts on a distorted electrode. ", "r²SCAN+rVV10": -0.88, "PBEsol": -0.74, "LDA": -0.72, "RPBE": -0.78, "TASK": -1.02}, {"member": "1/3 F added for each outermost cation", "note": "It has doubts on a distorted electrode and the k-mesh."}, {"member": "1/3 H added for each outermost cation", "note": "It has doubts on a distorted electrode and the k-mesh.", "r²SCAN+rVV10": -0.05, "PBEsol": -0.04, "LDA": -0.04, "RPBE": -0.04, "TASK": -0.07}, {"member": "1/3 N removed and 1/3 O added for each outermost cation", "note": "It has doubts on a distorted electrode, the k-mesh and a band edge that may pin a lower method.", "r²SCAN+rVV10": -0.38, "PBEsol": -0.34, "LDA": -0.34, "RPBE": -0.34, "TASK": -0.42}, {"member": "1/3 O added for each outermost cation", "note": "It has doubts on a distorted electrode.", "r²SCAN+rVV10": 0.4, "PBEsol": 0.37, "RPBE": 0.39, "TASK": 0.45}]}, {"quantity": "the energy polarised upwards less downwards, in J/m²", "methods_and_checks": ["Each is a shorted, periodic stack at 0 K, relaxed in r²SCAN+rVV10 in VASP from one domain, with interfaces that the learned potential PET-MAD proposed. The other methods are single points on that structure. The electrodes are strained onto the film, by amounts and in cells that can differ between members. An alloy is one ordered arrangement. A stack with an electrode of pure Fe, Co or Ni has collinear spin, and any other has no spin, even if it's magnetic. These energies have no measured values to be checked against. Faces of nearly the same energy can have very different barriers, and the search can miss a lower one. Between HfO₂, Hf₀.₅Zr₀.₅O₂ and ZrO₂ on one electrode, beyond the usual shift between those films, 30% of the barriers differed by over 0.25 eV (14% of their mean), and the worst by 2.5 eV, which can reverse the change on switching. So such a difference may come from the face that was found, and not from the film or electrode."]}, {"quantity": "the energy of the change, with the film polarised upwards, in eV for each atom or OH added, removed or replaced, against the gases' molecules", "methods_and_checks": ["Each is a shorted, periodic stack at 0 K, relaxed in r²SCAN+rVV10 in VASP from one domain, with interfaces that the learned potential PET-MAD proposed. The other methods are single points on that structure. The electrodes are strained onto the film, by amounts and in cells that can differ between members. An alloy is one ordered arrangement. A stack with an electrode of pure Fe, Co or Ni has collinear spin, and any other has no spin, even if it's magnetic. These energies have no measured values to be checked against. Faces of nearly the same energy can have very different barriers, and the search can miss a lower one. Between HfO₂, Hf₀.₅Zr₀.₅O₂ and ZrO₂ on one electrode, beyond the usual shift between those films, 30% of the barriers differed by over 0.25 eV (14% of their mean), and the worst by 2.5 eV, which can reverse the change on switching. So such a difference may come from the face that was found, and not from the film or electrode."], "members": [{"member": "1 N removed and 1 O added for each outermost cation", "note": "It has doubts on a distorted electrode. ", "r²SCAN+rVV10": -2.2, "PBEsol": -2.14, "LDA": -2.24, "RPBE": -2.14}, {"member": "1/3 F added for each outermost cation", "note": "It has doubts on a distorted electrode and the k-mesh.", "r²SCAN+rVV10": -4.45, "PBEsol": -3.91, "LDA": -4.34, "RPBE": -3.56}, {"member": "1/3 H added for each outermost cation", "note": "It has doubts on a distorted electrode and the k-mesh.", "r²SCAN+rVV10": -0.12, "PBEsol": 0.04, "LDA": -0.12, "RPBE": 0.2}, {"member": "1/3 N removed and 1/3 O added for each outermost cation", "note": "It has doubts on a distorted electrode, the k-mesh and a band edge that may pin a lower method.", "r²SCAN+rVV10": -2.53, "PBEsol": -2.47, "LDA": -2.55, "RPBE": -2.47}, {"member": "1/3 O added for each outermost cation", "note": "It has doubts on a distorted electrode.", "r²SCAN+rVV10": -4.98, "PBEsol": -4.56, "LDA": -5.14, "RPBE": -3.94}], "agreement": {"margin": 0.05, "all methods": {"on_each_member's_sign": {"agree": 4}, "on_each_pair's_order": {"agree": 10, "disagree": 0}}, "PBEsol against r²SCAN+rVV10": {"on_each_member's_sign": {"agree": 4, "disagree": 0}, "on_each_pair's_order": {"agree": 10, "disagree": 0}, "mean_difference": 0.248, "mean_absolute_difference_as_percent_of_the_mean_size": 8.7, "mean_absolute_difference_in_changes_between_members_as_percent_of_their_mean_size": 11.0}, "LDA against r²SCAN+rVV10": {"on_each_member's_sign": {"agree": 5, "disagree": 0}, "on_each_pair's_order": {"agree": 10, "disagree": 0}, "mean_difference": -0.022, "mean_absolute_difference_as_percent_of_the_mean_size": 2.3, "mean_absolute_difference_in_changes_between_members_as_percent_of_their_mean_size": 4.8}, "RPBE against r²SCAN+rVV10": {"on_each_member's_sign": {"agree": 4}, "on_each_pair's_order": {"agree": 10, "disagree": 0}, "mean_difference": 0.474, "mean_absolute_difference_as_percent_of_the_mean_size": 16.6, "mean_absolute_difference_in_changes_between_members_as_percent_of_their_mean_size": 23.3}}}, {"quantity": "the energy of the change, with the film polarised downwards, in eV for each atom or OH added, removed or replaced, against the gases' molecules", "methods_and_checks": ["Each is a shorted, periodic stack at 0 K, relaxed in r²SCAN+rVV10 in VASP from one domain, with interfaces that the learned potential PET-MAD proposed. The other methods are single points on that structure. The electrodes are strained onto the film, by amounts and in cells that can differ between members. An alloy is one ordered arrangement. A stack with an electrode of pure Fe, Co or Ni has collinear spin, and any other has no spin, even if it's magnetic. These energies have no measured values to be checked against. Faces of nearly the same energy can have very different barriers, and the search can miss a lower one. Between HfO₂, Hf₀.₅Zr₀.₅O₂ and ZrO₂ on one electrode, beyond the usual shift between those films, 30% of the barriers differed by over 0.25 eV (14% of their mean), and the worst by 2.5 eV, which can reverse the change on switching. So such a difference may come from the face that was found, and not from the film or electrode."], "members": [{"member": "1 N removed and 1 O added for each outermost cation", "note": "It has doubts on a distorted electrode. ", "r²SCAN+rVV10": -2.42, "PBEsol": -2.28, "LDA": -2.3, "RPBE": -2.45}, {"member": "1/3 F added for each outermost cation", "note": "It has doubts on a distorted electrode and the k-mesh.", "r²SCAN+rVV10": -4.15, "PBEsol": -3.5, "LDA": -3.93, "RPBE": -3.45}, {"member": "1/3 H added for each outermost cation", "note": "It has doubts on a distorted electrode and the k-mesh.", "r²SCAN+rVV10": 0.04, "PBEsol": 0.06, "LDA": -0.11, "RPBE": 0.28}, {"member": "1/3 N removed and 1/3 O added for each outermost cation", "note": "It has doubts on a distorted electrode, the k-mesh and a band edge that may pin a lower method.", "r²SCAN+rVV10": -3.08, "PBEsol": -2.92, "LDA": -2.93, "RPBE": -3.12}, {"member": "1/3 O added for each outermost cation", "note": "It has doubts on a distorted electrode.", "r²SCAN+rVV10": -4.74, "PBEsol": -4.16, "LDA": -4.69, "RPBE": -3.86}], "agreement": {"margin": 0.05, "all methods": {"on_each_member's_sign": {"agree": 4}, "on_each_pair's_order": {"agree": 10, "disagree": 0}}, "PBEsol against r²SCAN+rVV10": {"on_each_member's_sign": {"agree": 4, "disagree": 0}, "on_each_pair's_order": {"agree": 10, "disagree": 0}, "mean_difference": 0.31, "mean_absolute_difference_as_percent_of_the_mean_size": 10.7, "mean_absolute_difference_in_changes_between_members_as_percent_of_their_mean_size": 15.1}, "LDA against r²SCAN+rVV10": {"on_each_member's_sign": {"agree": 4, "disagree": 0}, "on_each_pair's_order": {"agree": 10, "disagree": 0}, "mean_difference": 0.078, "mean_absolute_difference_as_percent_of_the_mean_size": 4.8, "mean_absolute_difference_in_changes_between_members_as_percent_of_their_mean_size": 7.4}, "RPBE against r²SCAN+rVV10": {"on_each_member's_sign": {"agree": 4, "disagree": 0}, "on_each_pair's_order": {"agree": 10, "disagree": 0}, "mean_difference": 0.35, "mean_absolute_difference_as_percent_of_the_mean_size": 13.1, "mean_absolute_difference_in_changes_between_members_as_percent_of_their_mean_size": 22.8}}}]}